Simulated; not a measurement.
{"formula": "NaZrVO5", "space_group": "C2/c", "property": "refractive index and optical absorption", "method": {"name": "r²SCAN by independent particles, moved to HSE06's gap, without excitons, local fields, phonons or spin–orbit coupling", "program": "dft", "known_error": "In our tests on 54 crystals with direct gaps over 1.2 eV, it missed the refractive index measured below the gap by 3% on average, while Abbe numbers were about a quarter too high, and absorption near the edge was often only half the measured."}, "notes": ["The onsets share the error of HSE06's gap. In our tests on 35 oxides of early transition metals to which it gave over 4 eV, HSE06's gap was always wider than the measured one, mostly an edge of absorption, by 1.0 eV on average.", "Coordinates of k are in the reciprocal axes of the conventional cell.", "The remaining notes are on the crystal's structure and ground state.", "In a chromate or an alkali metal's vanadate, the gap in r²SCAN can be too wide, as four were by 15 to 23% in our tests."], "values": {"refractive_index_at_long_wavelengths": 1.97, "electronic_permittivity": 3.88, "refractive_index_at_589_nm": 2.02, "refractive_index_at_589_nm_by_polarisation": {"at 14° from a": 1.97, "along b": 2.02, "at 10° from c": 2.08}, "birefringence_at_long_wavelengths": 0.098, "birefringence_at_589_nm": 0.107, "abbe_number": 24, "onset_of_direct_absorption_at_1_per_μm_eV": 4.32, "onset_above_band_gap_eV": 0.24, "onset_of_direct_absorption_at_10_per_μm_eV": 4.75, "direct_absorption_at_589_nm_per_μm": 0, "efficiency_of_an_ideal_solar_cell_0.5_μm_thick_by_direct_absorption_percent": 0.0}, "structure": {"cell": {"a": 7.123, "b": 9.081, "c": 7.554, "beta": 113.98}, "sites": [["Na", "4e", 0, 0.3245, 0.25], ["Zr", "4a", 0, 0, 0], ["V", "4e", 0, 0.6742, 0.25], ["O", "4e", 0, 0.0756, 0.25], ["O", "8f", 0.0955, 0.2155, 0.6218], ["O", "8f", 0.1849, 0.4393, 0.9045]], "relaxed_in": "r²SCAN", "starting_structure": "a calculated one from the Alexandria database"}, "ground_state": {"method": "r²SCAN", "program": "dft", "energy_above_hull_meV_per_atom": 31, "magnetic_order": "none"}, "notes_on_the_results": {"notes": ["Every transition is moved up by 1.20 eV, which makes the least direct gap 4.08 eV, as in HSE06. That is also its band gap.", "The transition across r²SCAN's least direct gap, at the zone-boundary point k = (0, 1, 0), is weak: its Kane energy 2|p|²/m is 0.07 eV, as a mean over polarisations. The first transition at that point whose mean Kane energy is 1 eV or more lies 1.24 eV higher.", "Some polarisation reaches 1 per μm at 4.22 eV, and at 4.62 eV all of them do, a spread of 0.39 eV. The first polarisation lies nearly perpendicular to the ab plane and the last perpendicular to the bc plane, 75° apart.", "Up to 11 eV, the mean ε₂, smoothed by 0.1 eV, has peaks of 5.0 at 6.0 eV and 5.4 at 7.8 eV."]}, "run_times": {"this_property": ["HSE06 single point with band energies (16 atoms, 45 k-points, bands at 5 k-points): 26 s on 16 vCPUs (Intel Xeon).", "r²SCAN single point with independent-particle optics (16 atoms, 84 k-points, 133 bands, k·p interpolation between the k-points): 1.7 min on 4 vCPUs (Intel Xeon).", "r²SCAN single point with independent-particle optics (16 atoms, 84 k-points, 1 k-point for the optics, 46 empty bands): 23 s on 4 vCPUs (Intel Xeon).", "Together these used 15 vCPU-minutes."]}}